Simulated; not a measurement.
{"formula": "CaMoO3", "space_group": "Pnma", "property": "surface energy and work function", "of": {"face": "(0 0 1)", "termination": "2 O, with O at 0.63 Å beneath it as cut"}, "method": {"name": "r²SCAN on a slab", "program": "dft", "known_error": "In our r²SCAN tests on four faces of Fe and Ni, work functions were 0.25 to 1.0 eV too low, and Fe's mean surface energy matched measurement; other magnets' are untested."}, "notes": ["The slab was started in the crystal's magnetic order, and no other was tried at the face.", "The surface stress is rough: in our test on one face of a metal, it went from 0.8 to 1.9 N/m with the mesh and the thickness.", "The moments are sizes, for each element's outermost atoms, however deep those lie. Each is within a sphere whose radius is about 0.4 of its atom's shortest bond, so a change in that bond at the face changes the value by that alone.", "The cut breaks 13.8 Ca–O (2.39 to 2.60 Å) and 9.2 Mo–O (2.03 Å) bonds per nm², for the two new faces together.", "The slab's atoms weren't shaken in DFT, so any distortion that orders the orbitals at the face may have been missed. In our tests with a U on six faces whose ions have a choice of orbitals, shaking lowered two surface energies, by 12 and 23%.", "The slab is bare and stoichiometric. A learned potential (PET-OMat) chose its cut and starting positions, from which r²SCAN relaxed it. A reconstruction may have been missed, and no other thickness was tried.", "The remaining notes are on the crystal's structure and ground state.", "Without a U, r²SCAN can turn an insulating oxide or halide with moments into a metal.", "r²SCAN can give a metal moments that are too large, or that the real one lacks, and can choose the wrong order."], "caution": "Some of these results are doubtful; see the notes after them.", "values": {"surface_energy_J_per_m2": 1.43, "work_function_eV": 3.33, "tensile_surface_stress_averaged_over_directions_N_per_m": 2.1, "outer_atoms_move_out_from_slab_middle_A": {"O": -0.19}, "moment_within_spheres_of_topmost_atoms_μB": {"Mo": 0.75}, "their_moment_within_spheres_in_the_crystal_μB": {"Mo": 0.86}}, "structure": {"cell": {"a": 5.656, "b": 7.676, "c": 5.451}, "sites": [["Ca", "4c", 0.054, 0.25, 0.4839], ["Mo", "4a", 0, 0, 0], ["O", "4c", 0.478, 0.25, 0.5839], ["O", "8d", 0.2037, 0.5455, 0.6999]], "relaxed_in": "r²SCAN", "starting_structure": "a measured one from the Crystallography Open Database", "slab": {"atoms": 40, "thickness_A": 10.9, "surface_cell": {"a": 5.66, "b": 7.68, "gamma": 90.0}}}, "ground_state": {"method": "r²SCAN", "program": "dft", "energy_above_hull_meV_per_atom": 35, "magnetic_order": "antiferromagnetic"}, "notes_on_the_results": {"notes": ["In r²SCAN+U (U = 2.7 eV on Mo) the crystal has a gap of 1.18 eV. Here it's relaxed and cut without the U, since our slabs can't be started from the orbitals that it fills with one. The slab's d or f electrons may still have settled in other orbitals than the crystal's, which isn't checked directly.", "The remaining notes are on the crystal's structure and ground state.", "Against the structure on which the magnetic orders were first compared, the lowest one's relaxation strains the crystal by up to 1.5% and shifts atoms by up to 0.11 Å."]}, "run_times": {"this_property": ["The learned potential PET-OMat, first guess at the structure, which DFT may not use (20 atoms): 7 s on 4 vCPUs (AMD EPYC).", "The learned potential PET-OMat, screening and relaxations of candidate slabs, 4 runs: from 79 s (at most 96 atoms, 1 face) to 4.7 min (at most 96 atoms, 11 faces) on 16 vCPUs (Intel Xeon), summing to 9.2 min.", "r²SCAN relaxation in a fixed cell, 3 runs (40 atoms, spin-polarised, cell with vacuum): from 10 min (35 k-points, 9 steps) to 17 min (49 k-points, 7 steps) on 16 vCPUs (AMD EPYC), summing to 39 min.", "r²SCAN single point, 6 runs (spin-polarised): from 2.7 min (20 atoms, 900 k-points) to 12 min (40 atoms, 100 k-points, cell with vacuum) on 16 vCPUs, summing to 32 min.", "Together these used 22 vCPU-hours.", "These runs were for 3 cuts of its faces together."]}}